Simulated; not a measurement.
{"series": "Loss of py from MMe3(py) as a neutral molecule, in the gas", "what_changes": "the central atom, M", "about": "These values are gathered from the members' own records, and the series may have further members that aren't given here. A pair of members is compared in the methods that have both. The methods disagree on it if two put it in opposite orders, each by more than any stated margin, and it's otherwise too close to tell if one is within that margin. Signs are counted likewise. A percentage is null where the mean size is within the margin. Agreement between methods doesn't show that they're right.", "quantities": [{"quantity": "the reaction's enthalpy at 298 K, in kJ/mol", "methods_and_checks": ["Single points, in Gaussian bases, on PBE0-D3(BJ) structures, with shared vibrational and spin–orbit terms. CCSD(T) is in a triple-zeta basis, with MP2's correction to quadruple zeta. A member may never have been made. The check that follows covers only the members that are marked as within it. On 25 measured binding enthalpies of neutral ligands (mostly CO on transition metals, and amines and ethers on group 13), ωB97M-V is off by a mean of 13 kJ/mol (12%), and misses the marks that were set beforehand."], "members": [{"member": "AuMe3(py)", "note": "It's within the check.", "ωB97M-V": 123.4, "PBE0-D3(BJ)": 121.7, "r²SCAN-D4": 124.5, "ωB97M(2)": 133.1, "CCSD(T)": 125.8}, {"member": "AlMe3(py)", "note": "It's within the check.", "ωB97M-V": 108.1, "PBE0-D3(BJ)": 109.4, "r²SCAN-D4": 112.2, "ωB97M(2)": 109.3, "CCSD(T)": 111.4}, {"member": "GaMe3(py)", "note": "It's within the check.", "ωB97M-V": 76.1, "PBE0-D3(BJ)": 75.5, "r²SCAN-D4": 79.7, "ωB97M(2)": 80.4, "CCSD(T)": 81.7}, {"member": "InMe3(py)", "note": "It's within the check.", "ωB97M-V": 71.4, "PBE0-D3(BJ)": 68.5, "r²SCAN-D4": 72.3, "ωB97M(2)": 74.4, "CCSD(T)": 74.5}], "agreement": {"margin": 4.0, "all methods": {"on_each_member's_sign": {"agree": 4, "disagree": 0}, "on_each_pair's_order": {"agree": 6, "disagree": 0}}, "PBE0-D3(BJ) against ωB97M-V": {"on_each_member's_sign": {"agree": 4, "disagree": 0}, "on_each_pair's_order": {"agree": 6, "disagree": 0}, "mean_difference": -0.975, "mean_absolute_difference_as_percent_of_the_mean_size": 1.7, "mean_absolute_difference_in_changes_between_members_as_percent_of_their_mean_size": 7.3}, "r²SCAN-D4 against ωB97M-V": {"on_each_member's_sign": {"agree": 4, "disagree": 0}, "on_each_pair's_order": {"agree": 6, "disagree": 0}, "mean_difference": 2.43, "mean_absolute_difference_as_percent_of_the_mean_size": 2.6, "mean_absolute_difference_in_changes_between_members_as_percent_of_their_mean_size": 6.4}, "ωB97M(2) against ωB97M-V": {"on_each_member's_sign": {"agree": 4, "disagree": 0}, "on_each_pair's_order": {"agree": 6, "disagree": 0}, "mean_difference": 4.55, "mean_absolute_difference_as_percent_of_the_mean_size": 4.8, "mean_absolute_difference_in_changes_between_members_as_percent_of_their_mean_size": 14.3}, "CCSD(T) against ωB97M-V": {"on_each_member's_sign": {"agree": 4, "disagree": 0}, "on_each_pair's_order": {"agree": 6, "disagree": 0}, "mean_difference": 3.6, "mean_absolute_difference_as_percent_of_the_mean_size": 3.8, "mean_absolute_difference_in_changes_between_members_as_percent_of_their_mean_size": 5.2}}}, {"quantity": "the length of the bond that breaks, in Å", "methods_and_checks": ["Relaxed in PBE0-D3(BJ), in the DFT code. On 33 measured gas-phase bond lengths, PBE0-D3(BJ) is off by a mean of 0.009 Å (0.5%), and passes the marks that were set beforehand."], "members": [{"member": "AuMe3(py)", "PBE0-D3(BJ)": 2.153}, {"member": "AlMe3(py)", "PBE0-D3(BJ)": 2.057}, {"member": "GaMe3(py)", "PBE0-D3(BJ)": 2.16}, {"member": "InMe3(py)", "PBE0-D3(BJ)": 2.402}]}]}